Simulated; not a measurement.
{"formula": "RbNpF6", "space_group": "R-3", "property": "refractive index and optical absorption", "method": {"name": "r²SCAN by independent particles, moved to HSE06's gap, without excitons, local fields, phonons or spin–orbit coupling", "program": "dft", "known_error": "We have no test on magnets, and in our tests on 54 other crystals with direct gaps over 1.2 eV, it missed the refractive index measured below the gap by 3% on average."}, "notes": ["Spin–orbit coupling, which is left out, splits a partly filled f shell, and may change the gap and this spectrum markedly.", "The onsets share the error of HSE06's gap. We have no test on such magnets, and in our tests on four magnetic dioxides of actinides HSE06 missed the measured gap by 0.3 eV on average.", "Coordinates of k are in the reciprocal axes of the conventional cell.", "The remaining notes are on the crystal's structure and ground state.", "A partly filled 5f shell has several states in r²SCAN, and a calculation can end in one that is up to 0.1 eV per atom above the lowest, with another gap and another ranking of the magnetic orders.", "The ground state's moments on neptunium are the spins alone, without the orbital moments that spin–orbit coupling brings. The real moments on neptunium, and their order, may be quite different, or they may vanish.", "r²SCAN puts the filled 5f levels of neptunium too high and the empty ones too low, so the real gap may be much wider than r²SCAN's, as it was by 1.5 to 2 eV in our tests of three dioxides.", "With spin–orbit coupling a gap in r²SCAN is usually too narrow, so it needn't be nearer the real one than the gap without.", "r²SCAN can choose the wrong magnetic order, or give one to a crystal that really has none."], "caution": "Some of these results are doubtful; see the notes after them.", "structure": {"cell": {"a": 7.746, "c": 7.938}, "sites": [["Rb", "3a", 0, 0, 0], ["Np", "3b", 0, 0, 0.5], ["F", "18f", 0.0512, 0.2342, 0.6571]], "relaxed_in": "r²SCAN", "starting_structure": "a calculated one from the Alexandria database"}, "values": {"refractive_index_at_long_wavelengths": 1.54, "electronic_permittivity": 2.38, "refractive_index_at_589_nm": 1.56, "refractive_index_at_589_nm_by_polarisation": {"across c": 1.55, "along c": 1.58}, "birefringence_at_long_wavelengths": 0.03, "birefringence_at_589_nm": 0.031, "abbe_number": 56, "onset_of_direct_absorption_at_1_per_μm_eV": 6.36, "onset_above_band_gap_eV": 2.84, "onset_of_direct_absorption_at_10_per_μm_eV": 6.67, "direct_absorption_at_589_nm_per_μm": 0, "efficiency_of_an_ideal_solar_cell_0.5_μm_thick_by_direct_absorption_percent": 0.1}, "ground_state": {"method": "r²SCAN", "program": "dft", "energy_above_hull_meV_per_atom": 0, "magnetic_order": "ferromagnetic", "kind_of_order_is_decided_in_this_method": false}, "notes_on_the_results": {"notes": ["Every transition is moved up by 2.25 eV, which makes the least direct gap 3.54 eV, as in HSE06. The band gap in HSE06 is 3.52 eV, and without phonons nothing is absorbed between the two.", "The transition across r²SCAN's least direct gap, at the zone-boundary point k = (0.5, 0, 0.5), is forbidden or nearly so: its Kane energy 2|p|²/m is under 0.01 eV. No transition at that point up to 3.0 eV higher has a mean Kane energy of 1 eV.", "Direct absorption that is under 1 per μm, but can still matter in a thick piece, begins at the least direct gap of 3.54 eV.", "The polarisations' onsets lie close together: their spread, from where one reaches 1 per μm to where all do, is 0.05 eV.", "Up to 11 eV, the mean ε₂, smoothed by 0.1 eV, has 6 peaks, of which the lowest in energy and the most prominent are 1.2 at 6.8 eV, 1.5 at 7.3 eV, 2.5 at 8.3 eV and 3.4 at 9.3 eV.", "The shift exceeds the gap that it corrects, so the strength of the absorption near the edge is uncertain. Where that absorption is strong, the index is uncertain too, even at long wavelengths. In a magnet one shift for all transitions is crude, and those within an ion's own shell, which colour many such crystals, are missing. Its magnetic order, with its orbitals, has less symmetry than the given structure, and so adds to any difference between polarisations. Domains, or warmth, would average that part out. With Np, spin–orbit coupling could lower the edge by anything from almost nothing to about 1.2 eV, and no value from this spectrum is corrected for that. If p, d or f levels of Np form a band edge, spin–orbit coupling mixes them, which can brighten a weak or forbidden transition, though not one that parity forbids. r²SCAN misplaces the f levels of Np, so the transitions from or to them are unreliable.", "The remaining notes are on the crystal's structure and ground state.", "Learned potentials relaxed some other structures of this formula and put them higher, and DFT didn't calculate them, so one may still be lower.", "The magnetic order is undecided, since the lowest states are too close to rank with confidence.", "A distortion to a lower symmetry strains the crystal by up to 2.5% and shifts atoms by up to 0.05 Å, which is averaged out in the structure that is given."]}, "run_times": {"this_property": ["HSE06 single point with band energies, 2 runs (8 atoms, 54 k-points, bands at 7 k-points, spin-polarised): 4.0 to 5.0 min each on 16 vCPUs.", "PBEsol+U single point, 2 runs (8 atoms, 3×3×3 k-mesh, spin-polarised): 4 to 10 s each on 4 vCPUs (AMD EPYC).", "PBEsol+U search for the lowest filling of the orbitals (8 atoms, 3×3×3 k-mesh, spin-polarised, light settings): 18 s on 4 vCPUs (AMD EPYC).", "r²SCAN single point with independent-particle optics, 2 runs (8 atoms, 320 k-points, spin-polarised): 29 s (1 k-point for the optics, 24 empty bands) and 5.0 min (41 empty bands, k·p interpolation between the k-points) on 16 vCPUs (AMD EPYC).", "Together these used 3.9 vCPU-hours."]}}